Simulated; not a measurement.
{"formula": "MgTi2O4", "space_group": "I4_1/a", "property": "core-level shift in X-ray photoemission", "of": {"line": "Mg 2p", "reference": "magnesium, in space group 194"}, "method": {"name": "r²SCAN without a U or spin–orbit coupling, with a core electron lifted to the Fermi level on one atom in a supercell of 56 atoms, and the valence electrons relaxed (ΔSCF). Our own script subtracts the reference crystal's result", "program": "VASP 6.6.1", "known_error": "Our only tests on magnets were ten lines of Fe, Co, Ni, NiO, Co₃Sn₂S₂, CuBi₂O₄ and VN (to which r²SCAN gives moments), of which divalent Cu's lay 1.5 eV below the measured one, and the others from 0.7 below to 0.4 above, while in ionic oxides without moments most lines were about 1 eV too high."}, "notes": ["Where Mg is bonded to oxygen or fluorine, as here, its line is less sure than usual. In our tests on oxides, a second code's shifts differed from VASP's by 0.3 to 0.5 eV.", "A positive shift is a higher binding energy than the reference's. The initial-state part is from the level's depth in the ground state, and the screening part is positive where the hole is screened less well than in the reference. Satellites, vibrations and surfaces are left out.", "The level's depth is from the crystal's own cell, and the screening part from two runs of the supercell with the same settings, with the hole and without. There the hole's atom is a species of its own, and the others may have softer PAW files.", "The reference was calculated at its measured structure.", "The remaining notes are on the crystal's structure and ground state.", "r²SCAN+U can choose the wrong magnetic order, or give one to a crystal that really has none.", "A U can give moments to a compound with one d electron that really has none, as it does the metal SrVO₃, and VO₂, whose ions really pair.", "With a U, an order of the d orbitals can distort a crystal far more than it really does."], "caution": "Some of these results are doubtful; see the notes after them.", "values": {"binding_energy_shift_eV": null, "counted_from": "the Fermi level", "reference_counted_from": "the Fermi level"}, "structure": {"origin_choice": 2, "cell": {"a": 6.038, "c": 8.625}, "sites": [["Mg", "4a", 0, 0.25, 0.125], ["Ti", "8d", 0, 0, 0.5], ["O", "16f", 0.0116, 0.0211, 0.7442]], "relaxed_in": "r²SCAN+U (U = 1.4 eV on Ti)", "starting_structure": "a calculated one from the Materials Project"}, "ground_state": {"method": "r²SCAN+U", "program": "our DFT code", "energy_above_hull_meV_per_atom": 0, "magnetic_order": "antiferromagnetic"}, "notes_on_the_results": {"notes": ["Without any hole, VASP's electrons ended with no gap, and so not in the crystal's own state. These numbers are that other state's, and aren't counted as this crystal's values.", "These are the figures that aren't counted. Mg: 50.92 eV, which is 1.42 higher than in magnesium: −0.12 from the level's depth in the ground state, and +1.54 from the screening of the hole.", "The spins were started in the crystal's antiferromagnetic order, but without its U. The reference, magnesium, is calculated with no moments allowed, so any shift includes what the moments themselves do.", "Its ground state has a gap, but any that it has in VASP's r²SCAN is too narrow to be told from none on this mesh, so it is treated as a metal.", "The remaining notes are on the crystal's structure and ground state.", "The crystal's relaxation began in space group Fd-3m with 14 atoms in the primitive cell, and didn't keep that symmetry."]}, "run_times": {"this_property": ["VASP, r²SCAN ground state with its core levels, 2 runs: 19 s (2 atoms, 5,733 k-points) and 9.4 min (28 atoms, 108 k-points, spin-polarised) on 16 vCPUs.", "VASP, r²SCAN ΔSCF core-level binding energy from a ground state and a core-hole run, 2 runs: 2.1 min (36 atoms, 48 k-points) and 30 min (56 atoms, 36 k-points, spin-polarised) on 16 vCPUs.", "Together these used 11 vCPU-hours.", "Its runs, timed or not, include those on its reference."]}}